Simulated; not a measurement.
{"material": "ScNiGa₂ on ZnSe(001)", "family": "metallic compounds on III–V and II–VI semiconductors", "design": {"semiconductor": "ZnSe", "face": "(001)", "contact": "ScNiGa2"}, "name": "ScNiGa₂ on ZnSe(001)", "semiconductor": "ZnSe", "semiconductor_face": "(001)", "contact": "ScNiGa2", "contact_structure": "relaxed from COD 1522446", "contact_space_group": "Cmcm", "spin": "none, so any magnetic order is left out", "terminating_element": null, "segregated_element": null, "method": "Periodic cells of alternating semiconductor and contact, each with two interfaces and its own orientation of the contact, which takes the strain. The learned potential PET-MAD chose each cell's endings and arrangement. Our DFT code then relaxed all but the semiconductor's middle in r²SCAN (PAW, 480 eV). A barrier joins r²SCAN's Fermi level to the bulk's HSE06 band edges through the electrostatic potential in that middle, with spin–orbit coupling in the valence edge. It and the interface energy are means of the cell's two interfaces. The interface energy is against the bulk semiconductor and the strained contact, whose strain energy is the learned potential's, at the chemical potentials given, which are in the middle of any range that is left free, and against the pure element for any added atoms. That with no reservoir has each cell at the potentials that favour it least, of those that the two crystals allow. A relaxation has settled once its forces are under 0.12 eV/Å and the next step promises under 0.03 eV, or once they are under 0.35 eV/Å and two steps have gained under 0.03 eV.", "check_against_measurements": {"summary": "This method failed its comparison with measurements on such contacts. Against 47 published barriers of cleanly laid contacts on III–V crystals, nearly all pure metals and two on an antimony-covered face, it was 0.30 eV off (root mean square), and 0.19 eV too low on average. The difference between two contacts on one crystal was 0.22 eV off, which is worse than the 0.17 eV of predicting none, though the difference between two semiconductors under one metal did beat that. These compounds, the ordered alloys and interface energies are unchecked. So these values are this method's, and aren't known to be a real contact's.", "properties": {}}, "notes": ["every interface is clean and at 0 K; the search lets the outer 3 to 4 Å of each crystal mix, which for a reactive metal can take up most or all of the contact, as that may be only 11 Å thick", "the search is short and can miss the lowest arrangement, and the barriers have no image lowering or band bending", "the k-mesh is shifted to leave out the zone's centre, so states at a band's very edge aren't sampled; a negative barrier means that the Fermi level lies in the band, and its size is rough", "VASP supplied the band edges' small steps from the k-mesh to the true extrema, and the spin–orbit shift", "the comparison with measurements above has no II–VI crystal; in a separate one, electron barriers on ZnS, ZnTe and CdTe were nearly 0.4 eV too low"], "caution": "Some of these results are doubtful; see the notes after them.", "electron_barrier_eV": 0.64, "hole_barrier_eV": 1.65, "hse06_band_gap_eV": 2.29, "interface_energy_J_per_m2": 0.13, "interface_energy_with_no_reservoir_J_per_m2": 1.78, "values_are": "means over the cells", "cells_without_a_result": 0, "barrier_standard_error_eV": 0.16, "barrier_standard_error_is": "from the difference between a cell's two interfaces", "chemical_potentials_against_the_elements_eV": {"Zn": -0.85, "Se": -0.85, "Sc": -0.93, "Ni": -0.93, "Ga": -0.46}, "cells": [{"contact_face": "(010)", "contact_strains_percent": [-0.1, -6.2], "area_angstrom2": 96.3, "formula": "Ga32Ni16Sc24Se57Zn48", "electron_barrier_eV": 0.41, "hole_barrier_eV": 1.88, "interface_energy_J_per_m2": -0.05, "rough_electron_barriers_at_the_semiconductors_upper_and_lower_faces_from_the_field_in_its_middle_eV": [0.06, 0.75], "k_mesh": [4, 2, 1], "largest_force_eV_per_angstrom": 0.08, "relaxation_settled": true, "thickest_mixed_layer_angstrom": 0.3, "contact_atoms": 72, "contact_atoms_over_3.6_angstrom_from_the_semiconductors": 50, "structure_from_the_learned_potential": {"lattice_angstrom": [[8.015, 0.0, 0.0], [0.0, 12.022, 0.0], [-3.334, 3.01, 37.014]], "species": ["Ni", "Ni", "Ni", "Ni", "Ga", "Ga", "Ga", "Ga", "Ga", "Ga", "Ga", "Ga", "Sc", "Sc", "Sc", "Sc", "Sc", "Sc", "Se", "Se", "Sc", "Sc", "Se", "Se", "Se", "Se", "Se", "Se", "Zn", "Zn", "Zn", "Zn", "Zn", "Zn", "Se", "Se", "Se", "Se", "Se", "Se", "Zn", "Zn", "Zn", "Zn", "Zn", "Zn", "Se", "Se", "Se", "Se", "Se", "Se", "Zn", "Zn", "Zn", "Zn", "Zn", "Zn", "Se", "Se", "Se", "Se", "Se", "Se", "Zn", "Zn", "Zn", "Zn", "Zn", "Zn", "Se", "Se", "Se", "Se", "Se", "Se", "Zn", "Zn", "Zn", "Zn", "Zn", "Zn", "Se", "Se", "Se", "Se", "Se", "Se", "Zn", "Zn", "Zn", "Zn", "Zn", "Zn", "Se", "Se", "Se", "Se", "Se", "Se", "Zn", "Zn", "Zn", "Zn", "Zn", "Zn", "Se", "Se", "Se", "Se", "Se", "Se", "Zn", "Zn", "Zn", "Zn", "Zn", "Zn", "Se", "Se", "Se", "Se", "Se", "Se", "Se", "Sc", "Sc", "Sc", "Sc", "Sc", "Sc", "Sc", "Sc", "Ga", "Ga", "Ga", "Ga", "Ga", "Ga", "Ga", "Ga", "Ni", "Ni", "Ni", "Ni", "Ni", "Ni", "Ni", "Ni", "Ga", "Ga", "Ga", "Ga", "Ga", "Ga", "Ga", "Ga", "Sc", "Sc", "Sc", "Sc", "Sc", "Sc", "Sc", "Sc", "Ga", "Ga", "Ga", "Ga", "Ga", "Ga", "Ga", "Ga", "Ni", "Ni", "Ni", "Ni"], "cartesian_positions_angstrom": [[7.999, 7.995, -15.746], [3.993, 8.003, -15.745], [7.998, 2.013, -15.743], [3.994, 2.006, -15.741], [6.0, 0.81, -15.363], [1.992, 3.192, -15.351], [5.993, 3.316, -15.164], [1.985, 0.693, -15.15], [1.993, 6.79, -15.05], [6.0, 9.223, -15.059], [5.992, 6.754, -15.064], [1.984, 9.253, -15.049], [4.013, 11.026, -14.43], [0.005, 4.992, -14.434], [3.973, 4.991, -14.407], [7.978, 11.028, -14.402], [7.997, 7.997, -13.142], [3.994, 8.026, -13.141], [1.978, 3.97, -13.008], [5.985, 12.069, -13.015], [6.072, 2.528, -12.613], [2.068, 1.492, -12.605], [0.076, 10.069, -11.568], [3.885, 10.111, -11.571], [4.088, 5.957, -11.566], [7.888, 5.918, -11.57], [0.037, 1.937, -10.977], [4.049, 2.073, -10.974], [5.99, 10.027, -10.187], [1.984, 6.007, -10.19], [1.985, 9.975, -10.02], [5.994, 6.059, -10.016], [6.038, 1.916, -9.48], [2.028, 2.097, -9.484], [6.0, 8.065, -8.631], [1.992, 7.97, -8.634], [6.024, 4.103, -8.462], [2.016, 11.929, -8.465], [2.007, 4.216, -8.441], [6.016, 11.817, -8.439], [8.007, 8.018, -7.172], [3.999, 8.012, -7.172], [4.023, 4.065, -7.039], [0.018, 11.966, -7.038], [4.007, 11.962, -7.031], [0.001, 4.069, -7.03], [4.008, 2.004, -5.696], [4.012, 6.063, -5.668], [4.002, 9.961, -5.667], [0.001, 2.005, -5.695], [-0.005, 6.07, -5.666], [0.005, 9.966, -5.669], [6.011, 10.018, -4.25], [6.011, 2.004, -4.25], [6.011, 6.011, -4.25], [2.004, 10.018, -4.25], [2.004, 2.004, -4.25], [2.004, 6.011, -4.25], [6.011, 12.022, -2.834], [6.011, 4.007, -2.834], [6.011, 8.014, -2.834], [2.004, 12.022, -2.834], [2.004, 4.007, -2.834], [2.004, 8.014, -2.834], [0.0, 8.014, -1.417], [0.0, 0.0, -1.417], [0.0, 4.007, -1.417], [4.007, 8.014, -1.417], [4.007, 0.0, -1.417], [4.007, 4.007, -1.417], [0.0, 10.018, 0.0], [0.0, 2.004, 0.0], [0.0, 6.011, 0.0], [4.007, 10.018, 0.0], [4.007, 2.004, 0.0], [4.007, 6.011, 0.0], [2.004, 6.011, 1.417], [2.004, 10.018, 1.417], [2.004, 2.004, 1.417], [6.011, 6.011, 1.417], [6.011, 10.018, 1.417], [6.011, 2.004, 1.417], [2.004, 8.014, 2.834], [2.004, 12.022, 2.834], [2.004, 4.007, 2.834], [6.011, 8.014, 2.834], [6.011, 12.022, 2.834], [6.011, 4.007, 2.834], [4.007, 4.007, 4.25], [4.007, 8.014, 4.25], [4.007, 0.0, 4.25], [0.0, 4.007, 4.25], [0.0, 8.014, 4.25], [0.0, 0.0, 4.25], [4.037, 6.001, 5.666], [4.037, 10.027, 5.666], [3.955, 2.003, 5.752], [0.004, 6.008, 5.666], [0.004, 10.02, 5.666], [-0.044, 2.004, 5.728], [2.023, 10.06, 7.017], [2.024, 5.967, 7.018], [6.028, 5.957, 7.064], [6.029, 10.07, 7.064], [5.971, 2.003, 7.143], [1.932, 2.002, 7.176], [2.271, 8.013, 8.378], [6.241, 8.013, 8.452], [1.854, 11.934, 8.571], [1.854, 4.092, 8.573], [5.905, 11.992, 8.608], [5.903, 4.034, 8.609], [0.305, 8.015, 9.716], [4.253, 8.016, 9.808], [3.859, 11.866, 9.982], [3.857, 4.163, 9.986], [7.87, 4.433, 10.005], [7.873, 11.599, 10.004], [3.089, 2.0, 11.096], [4.31, 9.837, 11.497], [4.31, 6.194, 11.5], [0.494, 9.679, 11.513], [0.492, 6.35, 11.515], [6.852, 3.752, 12.329], [6.856, 0.251, 12.329], [6.461, 8.014, 12.498], [2.468, 8.015, 12.558], [0.815, 2.002, 12.798], [4.932, 2.0, 12.868], [0.586, 5.126, 14.058], [0.584, 10.893, 14.058], [4.707, 10.879, 14.065], [4.708, 5.143, 14.066], [2.676, 3.301, 14.653], [2.674, 0.693, 14.66], [2.633, 9.314, 14.948], [2.632, 6.713, 14.946], [6.649, 6.77, 14.921], [6.647, 9.253, 14.921], [6.675, 3.238, 15.035], [6.675, 0.751, 15.041], [4.621, 8.008, 15.262], [0.649, 8.011, 15.292], [0.707, 1.997, 15.378], [4.639, 1.995, 15.4], [2.67, 11.1, 16.46], [2.668, 4.922, 16.448], [6.674, 10.99, 16.479], [6.673, 5.022, 16.468], [0.656, 0.231, 17.015], [0.679, 6.249, 16.953], [4.678, 0.226, 17.029], [4.65, 6.256, 16.942], [0.683, 9.772, 16.959], [0.658, 3.761, 17.014], [4.648, 9.764, 16.945], [4.674, 3.766, 17.026], [2.664, 8.014, 17.671], [2.668, 1.994, 17.598], [6.674, 8.015, 17.652], [6.676, 1.994, 17.741], [6.673, 11.011, 19.095], [6.673, 4.998, 19.049], [2.666, 11.023, 19.084], [2.665, 5.017, 19.037], [0.668, 9.258, 19.677], [0.656, 3.211, 19.719], [4.66, 9.256, 19.669], [4.67, 3.211, 19.722], [0.666, 6.807, 19.699], [0.655, 0.755, 19.697], [4.663, 6.807, 19.692], [4.673, 0.754, 19.703], [6.671, 8.083, 20.272], [6.671, 1.958, 20.297], [2.664, 8.055, 20.258], [2.663, 1.931, 20.268]]}, "structure_relaxed_in_r2scan": {"lattice_angstrom": [[8.015, 0.0, 0.0], [0.0, 12.022, 0.0], [-3.326, 3.003, 37.048]], "species": ["Ni", "Ni", "Ni", "Ni", "Ga", "Ga", "Ga", "Ga", "Ga", "Ga", "Ga", "Ga", "Sc", "Sc", "Sc", "Sc", "Sc", "Sc", "Se", "Se", "Sc", "Sc", "Se", "Se", "Se", "Se", "Se", "Se", "Zn", "Zn", "Zn", "Zn", "Zn", "Zn", "Se", "Se", "Se", "Se", "Se", "Se", "Zn", "Zn", "Zn", "Zn", "Zn", "Zn", "Se", "Se", "Se", "Se", "Se", "Se", "Zn", "Zn", "Zn", "Zn", "Zn", "Zn", "Se", "Se", "Se", "Se", "Se", "Se", "Zn", "Zn", "Zn", "Zn", "Zn", "Zn", "Se", "Se", "Se", "Se", "Se", "Se", "Zn", "Zn", "Zn", "Zn", "Zn", "Zn", "Se", "Se", "Se", "Se", "Se", "Se", "Zn", "Zn", "Zn", "Zn", "Zn", "Zn", "Se", "Se", "Se", "Se", "Se", "Se", "Zn", "Zn", "Zn", "Zn", "Zn", "Zn", "Se", "Se", "Se", "Se", "Se", "Se", "Zn", "Zn", "Zn", "Zn", "Zn", "Zn", "Se", "Se", "Se", "Se", "Se", "Se", "Se", "Sc", "Sc", "Sc", "Sc", "Sc", "Sc", "Sc", "Sc", "Ga", "Ga", "Ga", "Ga", "Ga", "Ga", "Ga", "Ga", "Ni", "Ni", "Ni", "Ni", "Ni", "Ni", "Ni", "Ni", "Ga", "Ga", "Ga", "Ga", "Ga", "Ga", "Ga", "Ga", "Sc", "Sc", "Sc", "Sc", "Sc", "Sc", "Sc", "Sc", "Ga", "Ga", "Ga", "Ga", "Ga", "Ga", "Ga", "Ga", "Ni", "Ni", "Ni", "Ni"], "cartesian_positions_angstrom": [[7.995, 7.99, -15.78], [3.988, 8.001, -15.779], [7.996, 2.016, -15.677], [3.986, 2.009, -15.678], [5.994, 0.808, -15.35], [1.987, 3.217, -15.345], [5.988, 3.338, -15.192], [1.981, 0.691, -15.181], [1.99, 6.785, -15.069], [5.997, 9.224, -15.083], [5.987, 6.751, -15.052], [1.979, 9.249, -15.05], [4.012, 11.02, -14.422], [-0.0, 4.998, -14.411], [3.97, 4.994, -14.378], [7.972, 11.026, -14.393], [7.984, 7.992, -13.173], [3.99, 8.02, -13.173], [1.973, 3.995, -12.962], [5.981, 12.036, -12.979], [6.089, 2.47, -12.646], [2.081, 1.543, -12.633], [0.066, 10.046, -11.54], [3.883, 10.092, -11.545], [4.074, 5.976, -11.531], [7.893, 5.932, -11.534], [0.047, 1.906, -10.979], [4.059, 2.086, -10.979], [5.985, 10.038, -10.222], [1.979, 5.992, -10.217], [1.98, 9.95, -10.042], [5.988, 6.077, -10.037], [6.043, 1.908, -9.513], [2.035, 2.1, -9.516], [5.996, 8.069, -8.61], [1.99, 7.962, -8.608], [6.026, 4.095, -8.455], [2.019, 11.933, -8.458], [2.008, 4.197, -8.418], [6.016, 11.83, -8.419], [8.003, 8.018, -7.188], [3.996, 8.012, -7.188], [4.031, 4.062, -7.047], [0.025, 11.966, -7.048], [4.002, 11.961, -7.038], [-0.005, 4.067, -7.037], [4.008, 2.003, -5.677], [4.013, 6.063, -5.65], [4.001, 9.959, -5.646], [0.001, 2.003, -5.677], [-0.006, 6.07, -5.647], [0.006, 9.966, -5.65], [6.011, 10.018, -4.25], [6.011, 2.004, -4.25], [6.011, 6.011, -4.25], [2.004, 10.018, -4.25], [2.004, 2.004, -4.25], [2.004, 6.011, -4.25], [6.011, 12.022, -2.834], [6.011, 4.007, -2.834], [6.011, 8.014, -2.834], [2.004, 12.022, -2.834], [2.004, 4.007, -2.834], [2.004, 8.014, -2.834], [0.0, 8.014, -1.417], [0.0, 0.0, -1.417], [0.0, 4.007, -1.417], [4.007, 8.014, -1.417], [4.007, 0.0, -1.417], [4.007, 4.007, -1.417], [0.0, 10.018, 0.0], [0.0, 2.004, 0.0], [0.0, 6.011, 0.0], [4.007, 10.018, 0.0], [4.007, 2.004, 0.0], [4.007, 6.011, 0.0], [2.004, 6.011, 1.417], [2.004, 10.018, 1.417], [2.004, 2.004, 1.417], [6.011, 6.011, 1.417], [6.011, 10.018, 1.417], [6.011, 2.004, 1.417], [2.004, 8.014, 2.834], [2.004, 12.022, 2.834], [2.004, 4.007, 2.834], [6.011, 8.014, 2.834], [6.011, 12.022, 2.834], [6.011, 4.007, 2.834], [4.007, 4.007, 4.25], [4.007, 8.014, 4.25], [4.007, 0.0, 4.25], [0.0, 4.007, 4.25], [0.0, 8.014, 4.25], [0.0, 0.0, 4.25], [4.035, 6.0, 5.65], [4.035, 10.029, 5.648], [3.945, 2.004, 5.732], [0.002, 6.007, 5.647], [0.002, 10.022, 5.645], [-0.043, 2.004, 5.707], [2.016, 10.063, 7.019], [2.016, 5.964, 7.022], [6.026, 5.964, 7.072], [6.026, 10.065, 7.068], [5.968, 2.003, 7.141], [1.927, 2.003, 7.192], [2.28, 8.015, 8.339], [6.248, 8.016, 8.428], [1.835, 11.938, 8.552], [1.834, 4.089, 8.557], [5.898, 11.993, 8.569], [5.897, 4.035, 8.573], [0.33, 8.019, 9.712], [4.254, 8.02, 9.8], [3.852, 11.877, 9.999], [3.851, 4.15, 10.007], [7.843, 4.42, 10.043], [7.848, 11.618, 10.044], [3.114, 1.999, 11.067], [4.325, 9.847, 11.439], [4.326, 6.189, 11.432], [0.545, 9.689, 11.465], [0.54, 6.341, 11.459], [6.857, 3.736, 12.298], [6.87, 0.275, 12.289], [6.525, 8.016, 12.532], [2.492, 8.013, 12.56], [0.858, 2.004, 12.82], [4.909, 1.999, 12.904], [0.592, 5.131, 14.025], [0.587, 10.896, 14.032], [4.708, 10.873, 14.033], [4.707, 5.152, 14.016], [2.675, 3.32, 14.66], [2.674, 0.686, 14.687], [2.637, 9.319, 14.949], [2.639, 6.698, 14.938], [6.652, 6.756, 14.932], [6.653, 9.27, 14.944], [6.677, 3.256, 15.048], [6.673, 0.745, 15.049], [4.623, 8.008, 15.211], [0.654, 8.006, 15.241], [0.695, 2.003, 15.397], [4.649, 2.006, 15.437], [2.665, 11.095, 16.479], [2.666, 4.918, 16.465], [6.669, 10.997, 16.514], [6.67, 5.031, 16.5], [0.653, 0.222, 17.012], [0.687, 6.258, 16.934], [4.67, 0.214, 17.034], [4.639, 6.267, 16.922], [0.682, 9.763, 16.929], [0.65, 3.774, 17.017], [4.643, 9.755, 16.92], [4.675, 3.784, 17.042], [2.659, 8.019, 17.663], [2.664, 1.995, 17.595], [6.671, 8.017, 17.658], [6.671, 1.99, 17.754], [6.674, 11.014, 19.138], [6.674, 4.989, 19.072], [2.662, 11.02, 19.134], [2.662, 5.022, 19.065], [0.666, 9.239, 19.694], [0.657, 3.231, 19.762], [4.663, 9.238, 19.682], [4.67, 3.231, 19.769], [0.665, 6.784, 19.74], [0.661, 0.768, 19.727], [4.663, 6.782, 19.732], [4.666, 0.765, 19.735], [6.671, 8.068, 20.29], [6.67, 1.958, 20.308], [2.665, 8.053, 20.259], [2.664, 1.952, 20.295]]}}, {"contact_face": "(021)", "contact_strains_percent": [5.9, -5.4], "area_angstrom2": 96.3, "formula": "Ga36Ni18Sc26Se56Zn48", "electron_barrier_eV": 0.69, "hole_barrier_eV": 1.6, "interface_energy_J_per_m2": 0.01, "rough_electron_barriers_at_the_semiconductors_upper_and_lower_faces_from_the_field_in_its_middle_eV": [1.0, 0.38], "k_mesh": [4, 2, 1], "largest_force_eV_per_angstrom": 0.078, "relaxation_settled": true, "thickest_mixed_layer_angstrom": 1.7, "contact_atoms": 80, "contact_atoms_over_3.6_angstrom_from_the_semiconductors": 62, "structure_from_the_learned_potential": {"lattice_angstrom": [[-8.015, 0.0, 0.0], [-4.007, -12.022, 0.0], [-0.015, -0.965, 38.66]], "species": ["Ga", "Ga", "Ga", "Ga", "Ga", "Ga", "Ni", "Ni", "Ni", "Ni", "Ni", "Ga", "Ni", "Ga", "Ga", "Ga", "Ga", "Ga", "Sc", "Sc", "Sc", "Sc", "Sc", "Sc", "Se", "Sc", "Se", "Se", "Se", "Se", "Se", "Se", "Zn", "Zn", "Zn", "Zn", "Zn", "Zn", "Se", "Se", "Se", "Se", "Se", "Se", "Zn", "Zn", "Zn", "Zn", "Zn", "Zn", "Se", "Se", "Se", "Se", "Se", "Se", "Zn", "Zn", "Zn", "Zn", "Zn", "Zn", "Se", "Se", "Se", "Se", "Se", "Se", "Zn", "Zn", "Zn", "Zn", "Zn", "Zn", "Se", "Se", "Se", "Se", "Se", "Se", "Zn", "Zn", "Zn", "Zn", "Zn", "Zn", "Se", "Se", "Se", "Se", "Se", "Se", "Zn", "Zn", "Zn", "Zn", "Zn", "Zn", "Se", "Se", "Se", "Se", "Se", "Se", "Zn", "Zn", "Zn", "Zn", "Zn", "Zn", "Se", "Se", "Se", "Se", "Se", "Se", "Zn", "Zn", "Zn", "Zn", "Zn", "Se", "Sc", "Se", "Se", "Se", "Se", "Se", "Zn", "Se", "Sc", "Sc", "Sc", "Sc", "Sc", "Sc", "Ga", "Ga", "Ga", "Ga", "Ga", "Ga", "Ni", "Ni", "Ni", "Ni", "Ni", "Ni", "Ga", "Ga", "Ga", "Ga", "Ga", "Ga", "Sc", "Sc", "Sc", "Sc", "Sc", "Sc", "Ga", "Ga", "Ga", "Ga", "Ga", "Ga", "Ni", "Ni", "Ni", "Ni", "Ni", "Ni", "Ga", "Ga", "Ga", "Ga", "Ga", "Ga", "Sc", "Sc", "Sc", "Sc", "Sc", "Sc"], "cartesian_positions_angstrom": [[-4.865, -11.448, -16.388], [-6.262, -7.459, -16.33], [-7.677, -3.515, -16.273], [-4.881, -0.562, -16.24], [-3.332, -4.623, -16.213], [-10.102, -8.569, -16.185], [-7.14, -1.111, -16.112], [-5.707, -5.061, -16.01], [-4.39, -9.1, -15.98], [-3.489, -2.41, -15.147], [-8.708, -10.401, -15.07], [-2.833, -0.031, -15.053], [-10.031, -6.407, -14.927], [-10.986, -10.92, -14.75], [-5.852, -2.728, -14.722], [-4.413, -6.907, -14.704], [-8.169, -8.068, -14.716], [-1.593, -4.018, -14.466], [-7.31, -5.605, -14.007], [-8.498, -1.558, -13.957], [-5.877, -9.481, -13.855], [-4.134, -4.4, -13.402], [-10.529, -8.415, -13.086], [-4.8, -0.248, -13.098], [-6.111, -11.884, -12.766], [-1.53, -4.102, -11.543], [-8.496, -9.947, -11.525], [-4.264, -9.573, -11.43], [-4.003, -2.344, -11.412], [-3.552, -6.082, -11.366], [-7.776, -6.05, -11.349], [-7.958, -2.034, -11.307], [-6.378, -9.836, -10.101], [-5.695, -6.002, -9.96], [-2.047, -1.733, -9.956], [-10.307, -10.032, -9.947], [-5.934, -2.132, -9.868], [-9.774, -6.238, -9.697], [-1.869, -3.981, -8.608], [-6.12, -11.835, -8.583], [-6.099, -0.042, -8.577], [-6.041, -7.973, -8.532], [-5.908, -4.08, -8.471], [-10.021, -8.152, -8.368], [-4.079, -12.016, -7.133], [-8.101, -11.999, -7.121], [-3.906, -4.005, -7.092], [-7.93, -4.005, -7.075], [-4.075, -8.029, -7.047], [-7.969, -8.016, -7.019], [-8.017, -5.995, -5.667], [-8.024, -1.99, -5.708], [-3.994, -6.004, -5.683], [-3.993, -1.99, -5.716], [-8.015, -10.035, -5.666], [-4.02, -10.043, -5.681], [-6.011, -10.018, -4.25], [-6.011, -6.011, -4.25], [-10.018, -10.018, -4.25], [-2.004, -6.011, -4.25], [-2.004, -2.004, -4.25], [-6.011, -2.004, -4.25], [-6.011, -8.014, -2.834], [-6.011, -4.007, -2.834], [-10.018, -8.014, -2.834], [-2.004, -4.007, -2.834], [-2.004, 0.0, -2.834], [-6.011, 0.0, -2.834], [0.0, 0.0, -1.417], [-4.007, -8.014, -1.417], [-4.007, 0.0, -1.417], [-8.014, -8.014, -1.417], [-8.014, -4.007, -1.417], [-4.007, -4.007, -1.417], [-4.007, -10.018, 0.0], [-4.007, -6.011, 0.0], [-8.014, -10.018, 0.0], [-8.014, -6.011, 0.0], [-8.014, -2.004, 0.0], [-4.007, -2.004, 0.0], [-6.011, -2.004, 1.417], [-10.018, -10.018, 1.417], [-2.004, -2.004, 1.417], [-6.011, -10.018, 1.417], [-6.011, -6.011, 1.417], [-2.004, -6.011, 1.417], [-6.011, 0.0, 2.834], [-10.018, -8.014, 2.834], [-2.004, 0.0, 2.834], [-6.011, -8.014, 2.834], [-6.011, -4.007, 2.834], [-2.004, -4.007, 2.834], [-4.007, -4.007, 4.25], [-4.007, 0.0, 4.25], [-8.014, -4.007, 4.25], [0.0, 0.0, 4.25], [-4.007, -8.014, 4.25], [-8.014, -8.014, 4.25], [-3.993, -1.991, 5.676], [-8.047, -10.013, 5.685], [-8.005, -2.002, 5.693], [-4.035, -10.018, 5.681], [-4.009, -6.027, 5.633], [-8.01, -6.014, 5.662], [-10.032, -6.073, 7.028], [-5.999, -5.94, 7.061], [-6.043, -9.994, 7.09], [-10.056, -10.03, 7.102], [-5.995, -2.073, 7.115], [-1.998, -1.974, 7.101], [-2.013, -4.075, 8.448], [-5.682, -4.035, 8.492], [-6.08, -7.963, 8.502], [-6.036, -0.007, 8.538], [-10.083, -8.012, 8.53], [-6.036, -11.977, 8.546], [-7.785, -4.168, 9.451], [-4.106, -7.998, 9.894], [-8.079, -7.983, 9.932], [-8.064, -11.888, 9.936], [-4.015, -11.891, 9.953], [-8.264, -2.222, 10.972], [-2.231, -3.992, 11.084], [-8.21, -5.891, 11.272], [-3.902, -2.024, 11.294], [-3.885, -9.865, 11.431], [-7.943, -9.928, 11.457], [-4.184, -5.985, 11.597], [-5.356, -3.841, 12.199], [-6.265, -0.277, 12.859], [-5.855, -10.424, 13.101], [-6.522, -6.563, 13.292], [-7.742, -2.432, 13.492], [-9.764, -9.806, 13.637], [-4.326, -1.676, 13.954], [-3.082, -5.824, 14.046], [-2.156, -3.289, 14.511], [-8.874, -7.295, 14.653], [-5.97, -4.232, 14.732], [-4.699, -8.315, 14.778], [-7.643, -11.225, 14.927], [-7.614, -0.033, 14.918], [-1.773, -0.853, 14.939], [-7.004, -8.836, 14.928], [-8.312, -4.849, 14.982], [-4.709, -6.079, 16.022], [-11.33, -10.025, 16.076], [-6.031, -2.147, 16.092], [-5.642, -10.604, 16.219], [-7.029, -6.664, 16.226], [-8.422, -2.627, 16.243], [-4.05, -3.714, 16.291], [-2.792, -7.696, 16.334], [-9.553, -11.77, 16.405], [-3.137, -1.182, 17.122], [-8.478, -9.238, 17.073], [-1.748, -5.234, 17.084], [-5.258, -8.304, 17.807], [-6.576, -4.316, 17.75], [-7.932, -0.323, 17.802], [-5.615, -1.803, 18.48], [-10.953, -9.823, 18.479], [-4.267, -5.816, 18.446], [-6.69, -10.875, 18.657], [-8.026, -6.902, 18.667], [-1.379, -2.891, 18.652], [-9.017, -11.439, 18.767], [-10.361, -7.451, 18.748], [-3.707, -3.446, 18.732], [-1.408, -0.692, 19.897], [-6.729, -8.713, 19.934], [-8.066, -4.706, 19.937], [-3.731, -1.269, 20.026], [-9.064, -9.268, 20.016], [-2.381, -5.282, 20.009], [-4.817, -10.338, 20.231], [-6.143, -6.342, 20.224], [-7.491, -2.328, 20.164], [-5.178, -3.867, 20.901], [-10.514, -11.825, 20.826], [-3.821, -7.846, 20.875], [-7.286, -10.948, 21.565], [-8.64, -6.978, 21.582], [-1.931, -2.945, 21.561]]}, "structure_relaxed_in_r2scan": {"lattice_angstrom": [[-8.015, 0.0, 0.0], [-4.007, -12.022, 0.0], [-0.037, -0.973, 38.64]], "species": ["Ga", "Ga", "Ga", "Ga", "Ga", "Ga", "Ni", "Ni", "Ni", "Ni", "Ni", "Ga", "Ni", "Ga", "Ga", "Ga", "Ga", "Ga", "Sc", "Sc", "Sc", "Sc", "Sc", "Sc", "Se", "Sc", "Se", "Se", "Se", "Se", "Se", "Se", "Zn", "Zn", "Zn", "Zn", "Zn", "Zn", "Se", "Se", "Se", "Se", "Se", "Se", "Zn", "Zn", "Zn", "Zn", "Zn", "Zn", "Se", "Se", "Se", "Se", "Se", "Se", "Zn", "Zn", "Zn", "Zn", "Zn", "Zn", "Se", "Se", "Se", "Se", "Se", "Se", "Zn", "Zn", "Zn", "Zn", "Zn", "Zn", "Se", "Se", "Se", "Se", "Se", "Se", "Zn", "Zn", "Zn", "Zn", "Zn", "Zn", "Se", "Se", "Se", "Se", "Se", "Se", "Zn", "Zn", "Zn", "Zn", "Zn", "Zn", "Se", "Se", "Se", "Se", "Se", "Se", "Zn", "Zn", "Zn", "Zn", "Zn", "Zn", "Se", "Se", "Se", "Se", "Se", "Se", "Zn", "Zn", "Zn", "Zn", "Zn", "Se", "Sc", "Se", "Se", "Se", "Se", "Se", "Zn", "Se", "Sc", "Sc", "Sc", "Sc", "Sc", "Sc", "Ga", "Ga", "Ga", "Ga", "Ga", "Ga", "Ni", "Ni", "Ni", "Ni", "Ni", "Ni", "Ga", "Ga", "Ga", "Ga", "Ga", "Ga", "Sc", "Sc", "Sc", "Sc", "Sc", "Sc", "Ga", "Ga", "Ga", "Ga", "Ga", "Ga", "Ni", "Ni", "Ni", "Ni", "Ni", "Ni", "Ga", "Ga", "Ga", "Ga", "Ga", "Ga", "Sc", "Sc", "Sc", "Sc", "Sc", "Sc"], "cartesian_positions_angstrom": [[-4.872, -11.455, -16.398], [-6.27, -7.468, -16.307], [-7.666, -3.549, -16.244], [-4.883, -0.586, -16.22], [-3.322, -4.635, -16.217], [-10.086, -8.573, -16.186], [-7.159, -1.136, -16.138], [-5.696, -5.08, -15.973], [-4.386, -9.12, -15.984], [-3.468, -2.416, -15.137], [-8.706, -10.413, -15.08], [-2.822, -0.054, -15.067], [-10.016, -6.414, -14.914], [-10.988, -10.932, -14.779], [-5.85, -2.716, -14.729], [-4.384, -6.929, -14.759], [-8.161, -8.094, -14.688], [-1.585, -4.026, -14.458], [-7.352, -5.617, -14.009], [-8.502, -1.568, -13.976], [-5.873, -9.518, -13.88], [-4.138, -4.423, -13.445], [-10.567, -8.447, -13.145], [-4.781, -0.226, -13.09], [-6.127, -11.907, -12.75], [-1.533, -4.096, -11.628], [-8.501, -9.94, -11.495], [-4.276, -9.557, -11.415], [-4.016, -2.342, -11.393], [-3.558, -6.073, -11.349], [-7.773, -6.033, -11.311], [-7.961, -2.021, -11.291], [-6.383, -9.833, -10.127], [-5.693, -5.997, -9.968], [-2.04, -1.718, -9.969], [-10.331, -10.032, -9.952], [-5.951, -2.15, -9.878], [-9.774, -6.216, -9.688], [-1.882, -3.964, -8.569], [-6.121, -11.83, -8.568], [-6.108, -0.046, -8.565], [-6.037, -7.976, -8.515], [-5.907, -4.081, -8.444], [-10.023, -8.144, -8.362], [-4.085, -12.022, -7.136], [-8.109, -11.999, -7.131], [-3.894, -4.002, -7.092], [-7.942, -4.006, -7.084], [-4.073, -8.027, -7.052], [-7.969, -8.014, -7.026], [-8.017, -5.996, -5.655], [-8.023, -1.993, -5.688], [-3.996, -6.003, -5.668], [-3.996, -1.985, -5.697], [-8.015, -10.036, -5.655], [-4.02, -10.044, -5.668], [-6.011, -10.018, -4.25], [-6.011, -6.011, -4.25], [-10.018, -10.018, -4.25], [-2.004, -6.011, -4.25], [-2.004, -2.004, -4.25], [-6.011, -2.004, -4.25], [-6.011, -8.014, -2.834], [-6.011, -4.007, -2.834], [-10.018, -8.014, -2.834], [-2.004, -4.007, -2.834], [-2.004, 0.0, -2.834], [-6.011, 0.0, -2.834], [0.0, 0.0, -1.417], [-4.007, -8.014, -1.417], [-4.007, 0.0, -1.417], [-8.014, -8.014, -1.417], [-8.014, -4.007, -1.417], [-4.007, -4.007, -1.417], [-4.007, -10.018, 0.0], [-4.007, -6.011, 0.0], [-8.014, -10.018, 0.0], [-8.014, -6.011, 0.0], [-8.014, -2.004, 0.0], [-4.007, -2.004, 0.0], [-6.011, -2.004, 1.417], [-10.018, -10.018, 1.417], [-2.004, -2.004, 1.417], [-6.011, -10.018, 1.417], [-6.011, -6.011, 1.417], [-2.004, -6.011, 1.417], [-6.011, 0.0, 2.834], [-10.018, -8.014, 2.834], [-2.004, 0.0, 2.834], [-6.011, -8.014, 2.834], [-6.011, -4.007, 2.834], [-2.004, -4.007, 2.834], [-4.007, -4.007, 4.25], [-4.007, 0.0, 4.25], [-8.014, -4.007, 4.25], [0.0, 0.0, 4.25], [-4.007, -8.014, 4.25], [-8.014, -8.014, 4.25], [-3.984, -1.99, 5.663], [-8.042, -10.013, 5.679], [-8.003, -2.0, 5.68], [-4.029, -10.018, 5.671], [-3.999, -6.026, 5.625], [-8.01, -6.017, 5.652], [-10.028, -6.065, 7.049], [-5.994, -5.94, 7.061], [-6.034, -9.999, 7.103], [-10.052, -10.035, 7.113], [-5.991, -2.068, 7.112], [-1.992, -1.982, 7.119], [-1.998, -4.066, 8.448], [-5.661, -4.03, 8.466], [-6.058, -7.965, 8.489], [-6.031, -0.012, 8.531], [-10.075, -8.015, 8.523], [-6.022, -11.984, 8.541], [-7.757, -4.165, 9.444], [-4.094, -7.987, 9.921], [-8.057, -7.991, 9.931], [-8.052, -11.918, 9.951], [-4.005, -11.92, 9.985], [-8.217, -2.236, 10.981], [-2.214, -3.992, 11.128], [-8.159, -5.901, 11.221], [-3.911, -2.059, 11.264], [-3.857, -9.873, 11.422], [-7.91, -9.943, 11.43], [-4.147, -5.983, 11.602], [-5.371, -3.852, 12.219], [-6.21, -0.283, 12.855], [-5.834, -10.381, 13.125], [-6.556, -6.511, 13.322], [-7.717, -2.389, 13.53], [-9.733, -9.806, 13.593], [-4.29, -1.687, 13.957], [-3.11, -5.77, 14.097], [-2.133, -3.272, 14.528], [-8.914, -7.277, 14.657], [-5.995, -4.22, 14.764], [-4.736, -8.302, 14.837], [-7.635, -11.224, 14.924], [-7.614, 0.053, 14.878], [-1.758, -0.825, 14.932], [-7.038, -8.824, 14.947], [-8.326, -4.857, 14.957], [-4.753, -6.066, 16.041], [-11.314, -9.992, 16.086], [-6.031, -2.128, 16.093], [-5.644, -10.607, 16.226], [-7.068, -6.664, 16.243], [-8.4, -2.639, 16.25], [-4.061, -3.712, 16.267], [-2.819, -7.667, 16.335], [-9.551, -11.774, 16.392], [-3.144, -1.189, 17.098], [-8.503, -9.228, 17.047], [-1.752, -5.237, 17.092], [-5.269, -8.322, 17.817], [-6.579, -4.331, 17.772], [-7.94, -0.323, 17.786], [-5.619, -1.806, 18.475], [-10.954, -9.835, 18.483], [-4.282, -5.833, 18.455], [-6.702, -10.87, 18.64], [-8.044, -6.916, 18.689], [-1.406, -2.901, 18.637], [-9.027, -11.454, 18.762], [-10.385, -7.465, 18.749], [-3.729, -3.464, 18.711], [-1.419, -0.706, 19.879], [-6.728, -8.721, 19.941], [-8.08, -4.714, 19.947], [-3.734, -1.292, 20.007], [-9.066, -9.277, 19.992], [-2.391, -5.297, 19.994], [-4.83, -10.364, 20.216], [-6.158, -6.352, 20.23], [-7.503, -2.34, 20.116], [-5.199, -3.871, 20.89], [-10.516, -11.847, 20.82], [-3.842, -7.87, 20.865], [-7.309, -10.963, 21.546], [-8.672, -6.996, 21.578], [-1.922, -2.975, 21.55]]}}, {"contact_face": "(001)", "contact_strains_percent": [4.9, -3.7], "area_angstrom2": 96.3, "formula": "Ga50Ni28Sc32Se54Zn48", "electron_barrier_eV": 0.81, "hole_barrier_eV": 1.48, "interface_energy_J_per_m2": 0.43, "rough_electron_barriers_at_the_semiconductors_upper_and_lower_faces_from_the_field_in_its_middle_eV": [0.92, 0.71], "k_mesh": [4, 2, 1], "largest_force_eV_per_angstrom": 0.088, "relaxation_settled": true, "thickest_mixed_layer_angstrom": 2.4, "contact_atoms": 110, "contact_atoms_over_3.6_angstrom_from_the_semiconductors": 79, "structure_from_the_learned_potential": {"lattice_angstrom": [[8.015, 0.0, 0.0], [0.0, 12.022, 0.0], [-3.154, -4.003, 42.629]], "species": ["Ni", "Sc", "Sc", "Sc", "Ni", "Sc", "Ni", "Ni", "Ni", "Sc", "Ga", "Ga", "Ga", "Ga", "Ga", "Ga", "Ga", "Ga", "Ga", "Ga", "Ni", "Ni", "Sc", "Zn", "Ni", "Sc", "Sc", "Ni", "Sc", "Sc", "Se", "Se", "Se", "Se", "Sc", "Se", "Se", "Zn", "Zn", "Zn", "Zn", "Zn", "Se", "Se", "Se", "Se", "Se", "Se", "Zn", "Zn", "Zn", "Zn", "Zn", "Zn", "Se", "Se", "Se", "Se", "Se", "Se", "Zn", "Zn", "Zn", "Zn", "Zn", "Zn", "Se", "Se", "Se", "Se", "Se", "Se", "Zn", "Zn", "Zn", "Zn", "Zn", "Zn", "Se", "Se", "Se", "Se", "Se", "Se", "Zn", "Zn", "Zn", "Zn", "Zn", "Zn", "Se", "Se", "Se", "Se", "Se", "Se", "Zn", "Zn", "Zn", "Zn", "Zn", "Zn", "Se", "Se", "Se", "Se", "Se", "Se", "Zn", "Zn", "Zn", "Zn", "Zn", "Zn", "Se", "Se", "Se", "Se", "Se", "Se", "Zn", "Zn", "Zn", "Zn", "Zn", "Se", "Se", "Sc", "Se", "Se", "Se", "Se", "Sc", "Sc", "Sc", "Sc", "Ni", "Ni", "Ni", "Ni", "Sc", "Zn", "Ga", "Ga", "Ga", "Ga", "Ga", "Ga", "Ga", "Ga", "Ga", "Ga", "Ni", "Sc", "Sc", "Ni", "Ni", "Sc", "Sc", "Ni", "Ni", "Sc", "Ga", "Ga", "Ga", "Ga", "Ga", "Ga", "Ga", "Ga", "Ga", "Ga", "Sc", "Sc", "Sc", "Sc", "Sc", "Ni", "Ni", "Ni", "Ni", "Ni", "Ga", "Ga", "Ga", "Ga", "Ga", "Ga", "Ga", "Ga", "Ga", "Ga", "Sc", "Sc", "Sc", "Sc", "Sc", "Ni", "Ni", "Ni", "Ni", "Ni", "Ga", "Ga", "Ga", "Ga", "Ga", "Ga", "Ga", "Ga", "Ga", "Ga"], "cartesian_positions_angstrom": [[6.466, 0.61, -16.558], [6.336, 3.365, -16.534], [7.925, 8.216, -16.518], [1.501, 0.999, -16.516], [4.954, 7.876, -16.511], [3.202, 5.796, -16.504], [0.13, 5.426, -16.491], [3.3, 3.066, -16.459], [1.695, 10.282, -16.454], [4.645, 10.598, -16.397], [4.455, 1.259, -15.256], [2.946, 8.491, -15.238], [1.242, 3.686, -15.241], [6.091, 6.096, -15.23], [7.714, 11.008, -15.2], [1.177, 6.597, -14.64], [7.386, 1.624, -14.555], [4.519, 4.129, -14.533], [6.053, 8.997, -14.524], [2.586, 11.45, -14.392], [3.963, 9.785, -13.541], [7.219, 7.19, -13.481], [0.927, 9.196, -13.449], [2.518, 4.99, -13.383], [5.435, 2.319, -13.394], [2.532, 2.138, -13.354], [7.388, 4.331, -13.278], [0.607, 0.125, -13.118], [4.466, 7.231, -13.103], [5.78, 11.582, -13.087], [0.354, 2.121, -11.536], [4.386, 1.39, -11.501], [7.943, 10.486, -11.433], [7.707, 6.198, -11.405], [2.479, 11.381, -11.249], [4.162, 9.419, -11.282], [3.684, 5.563, -11.213], [6.272, 1.956, -9.943], [1.784, 6.277, -9.878], [5.823, 5.981, -9.889], [6.093, 9.93, -9.791], [1.855, 2.175, -9.608], [2.117, 0.014, -8.61], [1.904, 8.259, -8.591], [6.004, 3.932, -8.549], [6.113, 12.002, -8.503], [1.94, 4.2, -8.432], [5.968, 7.946, -8.433], [3.842, 8.031, -7.146], [0.05, 7.978, -7.092], [0.099, 11.968, -7.087], [4.076, 0.017, -7.078], [3.993, 4.025, -7.065], [7.965, 3.995, -7.022], [4.01, 2.014, -5.686], [4.005, 6.04, -5.69], [4.006, 10.029, -5.694], [0.01, 1.961, -5.687], [-0.014, 6.002, -5.654], [0.006, 9.996, -5.673], [6.011, 10.018, -4.25], [6.011, 2.004, -4.25], [6.011, 6.011, -4.25], [2.004, 10.018, -4.25], [2.004, 2.004, -4.25], [2.004, 6.011, -4.25], [6.011, 12.022, -2.834], [6.011, 4.007, -2.834], [6.011, 8.014, -2.834], [2.004, 12.022, -2.834], [2.004, 4.007, -2.834], [2.004, 8.014, -2.834], [0.0, 8.014, -1.417], [0.0, 0.0, -1.417], [0.0, 4.007, -1.417], [4.007, 8.014, -1.417], [4.007, 0.0, -1.417], [4.007, 4.007, -1.417], [0.0, 10.018, 0.0], [0.0, 2.004, 0.0], [0.0, 6.011, 0.0], [4.007, 10.018, 0.0], [4.007, 2.004, 0.0], [4.007, 6.011, 0.0], [2.004, 6.011, 1.417], [2.004, 10.018, 1.417], [2.004, 2.004, 1.417], [6.011, 6.011, 1.417], [6.011, 10.018, 1.417], [6.011, 2.004, 1.417], [2.004, 8.014, 2.834], [2.004, 12.022, 2.834], [2.004, 4.007, 2.834], [6.011, 8.014, 2.834], [6.011, 12.022, 2.834], [6.011, 4.007, 2.834], [4.007, 4.007, 4.25], [4.007, 8.014, 4.25], [4.007, 0.0, 4.25], [0.0, 4.007, 4.25], [0.0, 8.014, 4.25], [0.0, 0.0, 4.25], [3.975, 6.018, 5.674], [4.029, 10.01, 5.652], [4.007, 2.013, 5.664], [-0.02, 6.012, 5.687], [0.016, 10.015, 5.684], [-0.017, 1.998, 5.683], [5.974, 6.01, 7.067], [2.039, 10.103, 7.077], [6.014, 10.03, 7.075], [1.998, 1.909, 7.076], [1.982, 6.017, 7.101], [5.992, 1.999, 7.101], [1.887, 3.981, 8.48], [2.367, 12.012, 8.502], [5.995, 8.019, 8.507], [5.882, 4.025, 8.517], [2.012, 8.049, 8.52], [5.996, 12.006, 8.544], [0.241, 0.052, 9.406], [7.891, 4.136, 9.878], [8.011, 8.078, 9.885], [3.845, 3.935, 9.898], [4.008, 7.894, 9.909], [-0.018, 1.963, 11.028], [0.041, 10.241, 11.258], [5.966, 0.065, 11.291], [3.762, 5.887, 11.39], [7.874, 6.155, 11.381], [3.996, 1.84, 11.409], [4.266, 9.793, 11.543], [2.94, 11.464, 13.164], [6.343, 8.983, 13.156], [1.783, 6.594, 13.21], [4.695, 4.141, 13.218], [6.61, 6.265, 13.328], [0.133, 11.045, 13.443], [3.439, 8.74, 13.491], [4.887, 1.415, 13.499], [7.833, 1.695, 13.55], [1.714, 3.795, 13.55], [6.079, 11.686, 14.46], [1.371, 9.293, 14.483], [7.607, 4.494, 14.536], [4.705, 7.013, 14.546], [2.91, 2.009, 14.697], [7.621, 7.347, 15.191], [1.203, 0.067, 15.291], [4.49, 9.79, 15.302], [5.898, 2.556, 15.3], [2.985, 5.052, 15.289], [0.814, 5.604, 16.422], [7.393, 10.088, 16.457], [2.644, 7.699, 16.46], [7.187, 0.813, 16.507], [2.413, 10.393, 16.523], [4.208, 0.419, 16.541], [5.787, 5.288, 16.537], [3.943, 3.22, 16.558], [5.656, 8.034, 16.585], [0.922, 2.855, 16.59], [5.982, 2.523, 17.829], [7.673, 7.328, 17.771], [1.189, 0.099, 17.825], [2.774, 4.949, 17.82], [4.418, 9.74, 17.836], [7.772, 4.568, 18.431], [1.349, 9.328, 18.428], [2.94, 2.109, 18.455], [4.535, 6.944, 18.452], [6.17, 11.741, 18.443], [1.576, 6.615, 19.743], [3.175, 11.413, 19.741], [4.767, 4.209, 19.733], [6.404, 8.995, 19.714], [7.977, 1.801, 19.739], [4.951, 1.435, 19.74], [6.564, 6.252, 19.702], [0.148, 11.044, 19.731], [1.743, 3.843, 19.727], [3.353, 8.655, 19.734], [7.759, 4.543, 21.01], [1.353, 9.342, 21.006], [2.95, 2.138, 21.02], [4.563, 6.944, 21.016], [6.158, 11.747, 21.007], [6.007, 2.534, 21.648], [7.607, 7.326, 21.647], [1.202, 0.122, 21.644], [2.804, 4.932, 21.651], [4.416, 9.734, 21.637], [4.188, 0.456, 22.92], [5.786, 5.262, 22.927], [7.387, 10.065, 22.903], [0.986, 2.865, 22.933], [2.576, 7.673, 22.93], [0.805, 5.63, 22.929], [2.407, 10.433, 22.931], [4.013, 3.228, 22.937], [5.616, 8.028, 22.93], [7.224, 0.826, 22.92], [6.023, 2.523, 24.22], [7.6, 7.326, 24.221], [1.196, 0.103, 24.21], [2.801, 4.959, 24.22], [4.411, 9.731, 24.192], [7.758, 4.549, 24.85], [1.302, 9.339, 24.836], [2.973, 2.125, 24.85], [4.554, 6.933, 24.844], [6.181, 11.754, 24.824]]}, "structure_relaxed_in_r2scan": {"lattice_angstrom": [[8.015, 0.0, 0.0], [0.0, 12.022, 0.0], [-3.154, -4.024, 42.624]], "species": ["Ni", "Sc", "Sc", "Sc", "Ni", "Sc", "Ni", "Ni", "Ni", "Sc", "Ga", "Ga", "Ga", "Ga", "Ga", "Ga", "Ga", "Ga", "Ga", "Ga", "Ni", "Ni", "Sc", "Zn", "Ni", "Sc", "Sc", "Ni", "Sc", "Sc", "Se", "Se", "Se", "Se", "Sc", "Se", "Se", "Zn", "Zn", "Zn", "Zn", "Zn", "Se", "Se", "Se", "Se", "Se", "Se", "Zn", "Zn", "Zn", "Zn", "Zn", "Zn", "Se", "Se", "Se", "Se", "Se", "Se", "Zn", "Zn", "Zn", "Zn", "Zn", "Zn", "Se", "Se", "Se", "Se", "Se", "Se", "Zn", "Zn", "Zn", "Zn", "Zn", "Zn", "Se", "Se", "Se", "Se", "Se", "Se", "Zn", "Zn", "Zn", "Zn", "Zn", "Zn", "Se", "Se", "Se", "Se", "Se", "Se", "Zn", "Zn", "Zn", "Zn", "Zn", "Zn", "Se", "Se", "Se", "Se", "Se", "Se", "Zn", "Zn", "Zn", "Zn", "Zn", "Zn", "Se", "Se", "Se", "Se", "Se", "Se", "Zn", "Zn", "Zn", "Zn", "Zn", "Se", "Se", "Sc", "Se", "Se", "Se", "Se", "Sc", "Sc", "Sc", "Sc", "Ni", "Ni", "Ni", "Ni", "Sc", "Zn", "Ga", "Ga", "Ga", "Ga", "Ga", "Ga", "Ga", "Ga", "Ga", "Ga", "Ni", "Sc", "Sc", "Ni", "Ni", "Sc", "Sc", "Ni", "Ni", "Sc", "Ga", "Ga", "Ga", "Ga", "Ga", "Ga", "Ga", "Ga", "Ga", "Ga", "Sc", "Sc", "Sc", "Sc", "Sc", "Ni", "Ni", "Ni", "Ni", "Ni", "Ga", "Ga", "Ga", "Ga", "Ga", "Ga", "Ga", "Ga", "Ga", "Ga", "Sc", "Sc", "Sc", "Sc", "Sc", "Ni", "Ni", "Ni", "Ni", "Ni", "Ga", "Ga", "Ga", "Ga", "Ga", "Ga", "Ga", "Ga", "Ga", "Ga"], "cartesian_positions_angstrom": [[6.449, 0.608, -16.605], [6.355, 3.384, -16.507], [7.947, 8.228, -16.525], [1.488, 1.01, -16.52], [4.946, 7.878, -16.518], [3.214, 5.805, -16.494], [0.134, 5.439, -16.439], [3.29, 3.06, -16.452], [1.687, 10.3, -16.451], [4.658, 10.602, -16.391], [4.469, 1.256, -15.271], [2.921, 8.518, -15.275], [1.236, 3.663, -15.237], [6.073, 6.12, -15.22], [7.677, 11.019, -15.232], [1.224, 6.627, -14.609], [7.352, 1.565, -14.568], [4.485, 4.125, -14.523], [6.062, 8.953, -14.552], [2.597, 11.454, -14.403], [3.964, 9.766, -13.581], [7.252, 7.19, -13.456], [0.897, 9.239, -13.501], [2.485, 4.944, -13.371], [5.452, 2.336, -13.408], [2.522, 2.135, -13.348], [7.402, 4.298, -13.28], [0.624, 0.119, -13.111], [4.353, 7.192, -13.174], [5.78, 11.483, -13.032], [0.34, 2.112, -11.515], [4.421, 1.381, -11.539], [7.988, 10.483, -11.425], [7.708, 6.166, -11.394], [2.528, 11.385, -11.3], [4.21, 9.434, -11.307], [3.681, 5.612, -11.18], [6.267, 1.954, -9.934], [1.756, 6.276, -9.886], [5.801, 5.992, -9.906], [6.104, 9.931, -9.82], [1.8, 2.187, -9.579], [2.144, 0.019, -8.622], [1.909, 8.252, -8.575], [5.994, 3.94, -8.534], [6.128, 11.995, -8.498], [1.926, 4.208, -8.402], [5.979, 7.953, -8.428], [3.851, 8.031, -7.153], [0.053, 7.978, -7.093], [0.127, 11.964, -7.104], [4.082, 0.021, -7.088], [3.99, 4.025, -7.065], [7.949, 3.996, -7.011], [4.011, 2.014, -5.674], [4.006, 6.04, -5.677], [4.007, 10.033, -5.687], [0.01, 1.955, -5.678], [-0.015, 6.005, -5.637], [0.01, 10.001, -5.665], [6.011, 10.018, -4.25], [6.011, 2.004, -4.25], [6.011, 6.011, -4.25], [2.004, 10.018, -4.25], [2.004, 2.004, -4.25], [2.004, 6.011, -4.25], [6.011, 12.022, -2.834], [6.011, 4.007, -2.834], [6.011, 8.014, -2.834], [2.004, 12.022, -2.834], [2.004, 4.007, -2.834], [2.004, 8.014, -2.834], [0.0, 8.014, -1.417], [0.0, 0.0, -1.417], [0.0, 4.007, -1.417], [4.007, 8.014, -1.417], [4.007, 0.0, -1.417], [4.007, 4.007, -1.417], [0.0, 10.018, 0.0], [0.0, 2.004, 0.0], [0.0, 6.011, 0.0], [4.007, 10.018, 0.0], [4.007, 2.004, 0.0], [4.007, 6.011, 0.0], [2.004, 6.011, 1.417], [2.004, 10.018, 1.417], [2.004, 2.004, 1.417], [6.011, 6.011, 1.417], [6.011, 10.018, 1.417], [6.011, 2.004, 1.417], [2.004, 8.014, 2.834], [2.004, 12.022, 2.834], [2.004, 4.007, 2.834], [6.011, 8.014, 2.834], [6.011, 12.022, 2.834], [6.011, 4.007, 2.834], [4.007, 4.007, 4.25], [4.007, 8.014, 4.25], [4.007, 0.0, 4.25], [0.0, 4.007, 4.25], [0.0, 8.014, 4.25], [0.0, 0.0, 4.25], [3.99, 6.02, 5.667], [4.039, 10.014, 5.638], [4.015, 2.021, 5.656], [0.006, 6.014, 5.684], [0.022, 10.018, 5.678], [-0.006, 2.01, 5.687], [5.996, 6.027, 7.067], [2.05, 10.118, 7.072], [6.018, 10.066, 7.078], [2.015, 1.948, 7.096], [2.009, 6.023, 7.118], [5.994, 2.014, 7.111], [1.969, 4.019, 8.538], [2.349, 12.03, 8.491], [6.037, 8.046, 8.489], [5.928, 4.052, 8.516], [2.054, 8.063, 8.518], [5.964, 12.033, 8.536], [0.215, 0.095, 9.383], [7.933, 4.156, 9.902], [8.05, 8.141, 9.892], [3.941, 3.998, 9.982], [4.056, 7.94, 9.899], [-0.043, 1.972, 11.031], [0.054, 10.286, 11.226], [5.949, 0.089, 11.333], [4.075, 5.982, 11.52], [7.972, 6.208, 11.357], [3.971, 1.875, 11.432], [4.268, 9.812, 11.558], [2.929, 11.469, 13.18], [6.369, 9.012, 13.092], [1.809, 6.561, 13.246], [4.6, 3.974, 13.258], [6.407, 6.243, 13.144], [0.084, 11.037, 13.438], [3.423, 8.728, 13.481], [4.807, 1.325, 13.552], [7.863, 1.701, 13.557], [1.649, 3.851, 13.747], [6.067, 11.66, 14.479], [1.34, 9.274, 14.448], [7.443, 4.517, 14.424], [4.715, 7.061, 14.599], [2.829, 1.966, 14.702], [7.53, 7.295, 15.114], [1.189, 0.028, 15.28], [4.501, 9.736, 15.318], [5.911, 2.515, 15.309], [3.034, 5.081, 15.325], [0.784, 5.577, 16.306], [7.388, 10.03, 16.455], [2.609, 7.672, 16.463], [7.171, 0.774, 16.492], [2.394, 10.339, 16.486], [4.167, 0.385, 16.51], [5.75, 5.251, 16.563], [3.93, 3.195, 16.541], [5.657, 8.01, 16.65], [0.872, 2.846, 16.557], [5.972, 2.486, 17.822], [7.695, 7.28, 17.744], [1.183, 0.075, 17.806], [2.725, 4.906, 17.81], [4.396, 9.721, 17.847], [7.786, 4.569, 18.415], [1.361, 9.314, 18.422], [2.926, 2.092, 18.436], [4.508, 6.918, 18.475], [6.158, 11.734, 18.431], [1.585, 6.61, 19.756], [3.173, 11.404, 19.744], [4.758, 4.194, 19.732], [6.41, 8.979, 19.682], [7.983, 1.799, 19.728], [4.943, 1.423, 19.742], [6.553, 6.233, 19.683], [0.142, 11.032, 19.712], [1.739, 3.835, 19.728], [3.345, 8.636, 19.746], [7.75, 4.525, 20.996], [1.333, 9.333, 20.994], [2.937, 2.125, 21.002], [4.57, 6.936, 21.022], [6.163, 11.733, 20.994], [6.004, 2.509, 21.651], [7.585, 7.302, 21.633], [1.184, 0.102, 21.637], [2.801, 4.909, 21.656], [4.424, 9.712, 21.63], [4.172, 0.433, 22.907], [5.769, 5.231, 22.924], [7.369, 10.04, 22.906], [0.975, 2.834, 22.934], [2.559, 7.657, 22.924], [0.793, 5.605, 22.907], [2.396, 10.41, 22.906], [3.999, 3.196, 22.93], [5.608, 8.013, 22.937], [7.21, 0.798, 22.92], [6.014, 2.499, 24.223], [7.599, 7.304, 24.21], [1.203, 0.079, 24.203], [2.789, 4.933, 24.211], [4.398, 9.735, 24.173], [7.753, 4.545, 24.833], [1.298, 9.337, 24.817], [2.982, 2.107, 24.856], [4.55, 6.916, 24.822], [6.172, 11.761, 24.828]]}}], "notes_on_the_results": {"notes": ["in cells 1, 2 and 3 the two interfaces together are rich in the semiconductor's anions, as the search could choose among a face's endings and add atoms; a real contact with fewer to draw on could have another barrier", "at electron barriers under 0.22 eV the Fermi level is inside r²SCAN's own conduction band, whose electrons may hold the barrier up", "in 2 of its 3 cells the two crystals have mixed, so the interface isn't abrupt: the barrier there is that of the mixed layer found, and not of the contact's own crystal and face, and the interface energy includes the heat of that reaction, as far as this thin cell and short search let it go", "the search could add or remove atoms at the chemical potentials given, as if from a reservoir, and the interface energy includes what that gained; had the two crystals been their only source, with pure elements left over, the same cells would give 1.78 J/m², or less if those elements reacted in turn", "the calculated gap is 0.2 to 0.4 eV narrower than the measured one"]}, "run_times": ["structure search with the learned potential PET-MAD, 3 runs (177 to 212 atoms): 858 to 1,089 s each on 16 vCPUs (AMD EPYC).", "r²SCAN relaxation in our DFT code (177 atoms): 299 s on 16 vCPUs (AMD EPYC).", "r²SCAN single point in our DFT code (177 atoms): 443 s on 60 vCPUs (AMD EPYC).", "r²SCAN relaxation in our DFT code, 2 runs (184 to 212 atoms): 181 to 663 s each on 60 vCPUs (AMD EPYC).", "r²SCAN single point in our DFT code, 2 runs (184 to 212 atoms): 185 to 264 s each on 60 vCPUs (AMD EPYC)."]}